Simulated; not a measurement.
{"formula": "KLi2VO4", "space_group": "I-42m", "property": "Bader charges", "method": {"name": "r²SCAN, with Bader's analysis of the density", "program": "our DFT code", "known_error": "In our tests on over 100 crystals, our DFT code's and VASP's mean charges of an element differed by 0.01 e in the median, and by about 0.3 e at most, in perchlorates, where our DFT code's match a calculation with all the electrons."}, "notes": ["A Bader charge is not an oxidation state: in a salt it's usually smaller, and in an alloy it also counts how the atoms share the space.", "Our own script averages the atoms' charges, and gives any maximum of the density on a bond between two like atoms of a non-metal or metalloid to those atoms.", "The remaining notes are on the crystal's structure and ground state.", "In a chromate or an alkali metal's vanadate, the gap in r²SCAN can be too wide, as four were by 15 to 23% in our tests."], "structure": {"cell": {"a": 5.304, "c": 7.069}, "sites": [["K", "2a", 0, 0, 0], ["Li", "4d", 0, 0.5, 0.25], ["V", "2b", 0, 0, 0.5], ["O", "8i", 0.1843, 0.1843, 0.3561]], "relaxed_in": "r²SCAN", "starting_structure": "a calculated one from the Alexandria database"}, "values": {"mean_charges_e": {"K": 0.83, "Li": 0.91, "V": 2.24, "O": -1.22}, "mean_basin_volumes_Å3": {"K": 16.8, "Li": 3.5, "V": 7.4, "O": 17.1}}, "ground_state": {"method": "r²SCAN", "program": "our DFT code", "energy_above_hull_meV_per_atom": 48, "magnetic_order": "none"}, "run_times": {"this_property": ["Our DFT code, r²SCAN single point with Bader charges (8 atoms, 7×7×7 k-mesh): 9 s on 4 vCPUs (Intel Xeon)."]}}